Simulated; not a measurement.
{"material": "amorphous SiO₂/largely crystalline HfO₂ with an oxide layer of 75% B and 25% Ce", "family": "dipole layers between amorphous silica and largely crystalline hafnia", "design": {"dopant": "B", "codopant": "Ce", "share": 25}, "added_cations_1e14_per_cm2": {"B": 5.44, "Ce": 1.81}, "method": "Learned potentials made this structure. NEP89 quenched the two films, and PET-MAD relaxed them, and then, with every mass set to 25 u, melted the middle of the stack at 5000 K, held it at 3200 K for 4.5 ps, cooled it to 1400 K in 9 ps and then to 100 K, and relaxed it. r²SCAN at 500 eV (PAW, Γ point, dipole correction) then relaxed it for up to 12 steps, towards 0.12 eV/Å. Atoms tagged 0 stayed where the potentials put them, and those tagged 2 moved as one body. The undoped stacks' and crystalline oxides' values were calculated beforehand in the DFT code, with the same PAW files. A threshold shift is the vacuum step of a blank, which is the same stack with a layer of HfO₂, less this stack's.", "check_against_measurements": "This method missed its check: for six elements, differences between mean shifts were 0.32 V off, where 0.25 was allowed and predicting no change gives 0.44. That supports a large change's direction, and not its size. The other quantities are unchecked. No measured shift was compared for B. No measured shift was compared for Ce.", "limits": "There is no silicon channel, gate metal or fixed charge, and the layer was put at the interface by hand. The potentials have no explicit long-range electrostatics. PET-MAD's energies favour large dipoles more than r²SCAN's do, so it probably exaggerates differences between layers. The slab's free faces can set its gap. The melt's height is fixed by an assumed volume for each oxide, which the added thickness mostly repeats.", "note": "This is one small glass. Its step scatters from glass to glass by 0.6 to 1.2 V, depending on the layer, so only the mean of many is a prediction. A state's shares are as the DFT code divides it among the atoms, and another division would give other shares.", "zero_of_the_shifts": "The blank only adds HfO₂ to HfO₂, which should shift nothing, yet its vacuum step lies 0.26 ± 0.05 V from that of the stack with no layer, for an unknown cause. So the zero of these shifts is unsure by about that much, and those from the blank were mostly more negative than the measured ones.", "threshold_shift_of_all_cells_V": {"mean": -0.508, "standard_error": 0.073, "cells": 122, "mean_from_the_stack_with_no_layer": -0.241}, "r2SCAN": {"vacuum_step_hafnia_less_silica_eV": -1.674, "slab_gap_eV": 1.567, "highest_filled_state_shares": {"O": 0.95, "Si": 0.01, "Hf": 0.04, "B": 0.0, "Ce": 0.01}, "lowest_empty_state_shares": {"O": 0.03, "Si": 0.0, "Hf": 0.0, "B": 0.0, "Ce": 0.96}, "threshold_shift_V": -0.001, "largest_force_left_eV_per_angstrom": 0.086, "dopants": {"B": {"effective_coordination_number": 2.97, "oxygen_bond_angstrom": 1.37, "share_of_its_oxygens_on_Si": 0.28, "share_of_its_oxygens_on_Hf": 0.78}, "Ce": {"effective_coordination_number": 5.24, "oxygen_bond_angstrom": 2.262, "share_of_its_oxygens_on_Si": 0.15, "share_of_its_oxygens_on_Hf": 1.0}}, "Si_O_Si_bridges": 41, "oxygens_on_one_Si": 15, "O_O_bonds": 0}, "structure_from_the_learned_potentials": {"cell_angstrom": [10.5, 10.5, 29.0], "elements": "O O O Si O O O Si Si Si O O O O Si O O O O O O O O O O Si Si O O O Si Si O Si O O Si O O O Si Si Si O Si O O Si O O O O O O O O Si O Si O O Si Si O Si O Si Si O Si O O O Hf O O Hf O O Hf O O O Hf O O Hf Hf Hf O O Hf Hf O O O Hf Hf O O O O O O O Hf O Hf Hf Hf O O O O O O O Hf O O Hf O O Hf O Hf O O O Hf Hf O Hf O O O O O O O O Hf Hf O B O O O O Ce O O B B O O Ce O O O B B B O O", "tags": "100111011010110110000010100110101110001000001010011100100010110000110111221221111112122221112211212222122111121212221111221121111111212112222121111111111111111111111", "positions_angstrom": [[8.907, 1.228, 17.192], [8.244, 7.063, 5.234], [1.873, 1.411, 7.053], [3.462, 6.634, 11.426], [2.843, 5.928, 12.749], [2.475, 6.222, 10.182], [1.326, 9.439, 7.322], [6.696, 6.479, 11.007], [10.178, 2.738, 9.686], [7.905, 9.722, 8.529], [7.748, 9.827, 15.095], [9.821, 8.393, 6.512], [7.355, 5.9, 9.55], [10.189, 3.821, 17.519], [4.308, 3.884, 6.442], [0.718, 9.75, 11.5], [5.683, 2.825, 10.373], [9.495, 9.501, 8.859], [7.973, 9.884, 5.318], [5.726, 4.216, 5.719], [7.394, 2.097, 5.586], [3.8, 10.243, 7.547], [7.154, 2.65, 12.585], [7.485, 3.846, 7.635], [6.685, 8.103, 11.347], [7.238, 3.66, 6.023], [0.405, 1.994, 6.802], [1.985, 4.639, 14.874], [5.034, 6.228, 11.104], [1.698, 5.361, 7.789], [3.698, 0.992, 13.416], [2.68, 9.256, 8.17], [3.366, 3.832, 10.607], [2.329, 9.576, 11.285], [4.592, 2.187, 12.763], [7.784, 0.582, 7.648], [1.443, 4.853, 6.258], [3.001, 4.612, 5.748], [6.127, 0.375, 11.809], [8.394, 4.509, 5.244], [8.338, 4.94, 8.493], [3.43, 1.327, 7.443], [1.965, 6.646, 8.728], [0.536, 7.417, 8.785], [7.039, 9.664, 11.214], [4.382, 4.26, 8.046], [9.248, 4.078, 9.566], [0.031, 8.687, 7.915], [7.431, 8.528, 7.491], [2.486, 9.759, 9.69], [3.036, 0.213, 12.174], [4.636, 0.096, 14.406], [0.649, 3.451, 6.166], [0.347, 5.81, 5.455], [6.836, 9.928, 9.647], [4.195, 2.248, 6.355], [9.213, 5.822, 5.77], [9.158, 5.789, 7.397], [5.883, 2.009, 11.794], [9.852, 1.128, 5.922], [8.66, 8.369, 17.122], [9.934, 0.238, 11.725], [8.248, 0.815, 6.095], [3.086, 7.684, 8.109], [8.273, 8.459, 6.075], [10.147, 2.132, 8.198], [1.622, 4.981, 13.274], [4.367, 3.294, 9.448], [3.798, 1.894, 8.915], [7.893, 8.259, 15.711], [3.141, 8.219, 11.661], [7.612, 5.902, 12.22], [9.143, 1.063, 21.49], [5.219, 9.9, 22.191], [2.809, 9.795, 18.94], [3.945, 2.757, 23.389], [5.418, 6.22, 21.878], [8.345, 9.812, 19.611], [9.532, 7.962, 21.1], [3.577, 5.061, 19.416], [4.566, 10.032, 17.474], [1.878, 5.969, 20.015], [2.711, 8.484, 17.038], [2.839, 7.783, 23.135], [3.663, 5.971, 17.633], [1.051, 4.433, 21.696], [5.312, 2.687, 21.848], [7.773, 1.02, 23.027], [0.381, 6.429, 21.678], [1.226, 7.615, 14.984], [7.625, 6.182, 18.151], [1.888, 2.63, 15.803], [2.599, 4.436, 22.998], [3.4, 9.738, 23.584], [8.754, 3.859, 21.211], [7.308, 6.854, 20.832], [10.48, 2.631, 21.955], [8.966, 1.237, 19.199], [6.018, 8.169, 22.68], [6.867, 6.008, 23.376], [3.805, 4.34, 21.353], [6.333, 4.406, 21.471], [0.197, 9.605, 15.827], [8.733, 9.541, 22.989], [1.144, 8.378, 22.226], [0.614, 4.442, 19.248], [1.204, 3.169, 10.006], [9.449, 0.635, 15.113], [8.787, 7.801, 19.022], [7.994, 7.642, 22.55], [8.585, 9.847, 11.617], [9.141, 2.69, 23.508], [4.94, 2.733, 19.671], [1.468, 2.766, 23.561], [1.569, 6.192, 23.439], [1.123, 0.774, 22.02], [4.333, 6.522, 15.268], [1.018, 9.68, 17.879], [0.944, 5.695, 17.247], [5.469, 5.679, 19.6], [10.23, 9.87, 21.427], [3.872, 7.81, 21.477], [0.207, 8.119, 18.655], [8.374, 3.229, 16.525], [6.156, 0.077, 23.766], [7.547, 4.914, 19.708], [6.259, 8.481, 16.397], [6.266, 3.93, 16.463], [2.415, 3.533, 18.811], [2.521, 6.523, 16.036], [8.752, 5.867, 13.859], [1.664, 3.687, 12.274], [7.905, 4.334, 22.874], [7.67, 1.856, 14.867], [6.436, 0.959, 21.462], [9.623, 5.766, 19.79], [9.786, 1.547, 10.737], [6.666, 2.773, 23.357], [9.297, 6.066, 22.886], [3.822, 0.961, 21.513], [4.024, 6.048, 23.397], [5.866, 10.407, 15.886], [2.698, 1.156, 23.159], [10.481, 2.632, 19.881], [2.072, 3.569, 10.971], [1.893, 1.179, 17.214], [9.983, 0.706, 13.26], [7.361, 6.799, 15.092], [0.116, 5.569, 13.218], [3.674, 1.572, 18.631], [10.397, 2.392, 15.428], [5.854, 1.663, 16.917], [7.583, 2.825, 13.855], [0.13, 8.346, 15.147], [7.907, 3.184, 18.625], [9.397, 7.923, 14.685], [5.74, 6.281, 16.745], [2.524, 1.634, 14.318], [3.963, 3.007, 16.576], [0.208, 0.149, 19.467], [10.367, 5.012, 16.793], [5.337, 2.91, 16.599], [3.476, 9.314, 17.815], [9.39, 5.184, 15.901], [8.032, 4.008, 14.332]]}, "structure_after_r2SCAN": {"cell_angstrom": [10.5, 10.5, 29.0], "elements": "O O O Si O O O Si Si Si O O O O Si O O O O O O O O O O Si Si O O O Si Si O Si O O Si O O O Si Si Si O Si O O Si O O O O O O O O Si O Si O O Si Si O Si O Si Si O Si O O O Hf O O Hf O O Hf O O O Hf O O Hf Hf Hf O O Hf Hf O O O Hf Hf O O O O O O O Hf O Hf Hf Hf O O O O O O O Hf O O Hf O O Hf O Hf O O O Hf Hf O Hf O O O O O O O O Hf Hf O B O O O O Ce O O B B O O Ce O O O B B B O O", "tags": "100111011010110110000010100110101110001000001010011100100010110000110111221221111112122221112211212222122111121212221111221121111111212112222121111111111111111111111", "positions_angstrom": [[8.937, 1.459, 17.0], [8.244, 7.063, 5.234], [1.873, 1.411, 7.053], [3.502, 6.705, 11.373], [2.919, 5.999, 12.703], [2.474, 6.244, 10.185], [1.326, 9.439, 7.322], [6.699, 6.546, 10.918], [10.178, 2.752, 9.67], [7.905, 9.722, 8.529], [7.718, 10.019, 14.923], [9.821, 8.393, 6.512], [7.356, 5.941, 9.483], [10.404, 4.028, 17.195], [4.308, 3.884, 6.442], [0.736, 9.74, 11.471], [5.7, 2.852, 10.304], [9.495, 9.501, 8.859], [7.973, 9.884, 5.318], [5.726, 4.216, 5.719], [7.394, 2.097, 5.586], [3.8, 10.243, 7.547], [7.188, 2.82, 12.434], [7.485, 3.846, 7.635], [6.652, 8.158, 11.32], [7.238, 3.66, 6.023], [0.405, 1.994, 6.802], [1.944, 4.838, 14.778], [5.05, 6.277, 11.015], [1.698, 5.361, 7.789], [3.682, 1.103, 13.351], [2.68, 9.256, 8.17], [3.372, 3.846, 10.582], [2.349, 9.626, 11.259], [4.639, 2.256, 12.711], [7.784, 0.582, 7.648], [1.443, 4.853, 6.258], [3.001, 4.612, 5.748], [6.209, 0.457, 11.805], [8.394, 4.509, 5.244], [8.338, 4.94, 8.493], [3.43, 1.327, 7.443], [1.965, 6.646, 8.728], [0.536, 7.417, 8.785], [7.057, 9.708, 11.198], [4.382, 4.26, 8.046], [9.242, 4.089, 9.573], [0.031, 8.687, 7.915], [7.431, 8.528, 7.491], [2.488, 9.8, 9.669], [3.028, 0.308, 12.114], [4.582, 0.17, 14.339], [0.649, 3.451, 6.166], [0.347, 5.81, 5.455], [6.831, 9.962, 9.635], [4.195, 2.248, 6.355], [9.213, 5.822, 5.77], [9.158, 5.789, 7.397], [5.924, 2.079, 11.735], [9.852, 1.128, 5.922], [8.742, 8.551, 16.903], [9.956, 0.234, 11.655], [8.248, 0.815, 6.095], [3.086, 7.684, 8.109], [8.273, 8.459, 6.075], [10.147, 2.132, 8.198], [1.634, 5.122, 13.164], [4.366, 3.298, 9.426], [3.798, 1.894, 8.915], [7.921, 8.457, 15.525], [3.193, 8.287, 11.618], [7.657, 5.991, 12.094], [9.094, 1.318, 21.257], [5.171, 10.154, 21.958], [2.76, 10.055, 18.787], [3.897, 3.012, 23.156], [5.37, 6.475, 21.645], [8.259, 10.06, 19.34], [9.472, 8.218, 20.882], [3.484, 5.464, 19.221], [4.579, 10.182, 17.38], [1.771, 6.292, 19.808], [2.683, 8.694, 16.916], [2.79, 8.037, 22.902], [3.689, 6.144, 17.351], [1.002, 4.688, 21.462], [5.264, 2.942, 21.615], [7.724, 1.275, 22.794], [0.333, 6.684, 21.445], [1.285, 7.917, 14.698], [7.515, 6.436, 17.929], [1.83, 2.862, 15.653], [2.55, 4.691, 22.765], [3.351, 9.992, 23.35], [8.7, 4.107, 20.972], [7.288, 7.096, 20.591], [10.432, 2.886, 21.722], [8.908, 1.49, 18.993], [5.969, 8.423, 22.447], [6.819, 6.262, 23.143], [3.756, 4.595, 21.12], [6.284, 4.66, 21.238], [0.225, 9.82, 15.674], [8.684, 9.796, 22.756], [1.096, 8.632, 21.992], [0.571, 4.68, 19.032], [1.2, 3.193, 9.984], [9.425, 0.804, 14.974], [8.725, 8.047, 18.818], [7.945, 7.896, 22.317], [8.616, 9.825, 11.575], [9.093, 2.945, 23.275], [5.009, 2.918, 19.456], [1.419, 3.021, 23.328], [1.52, 6.446, 23.206], [1.074, 1.029, 21.787], [4.32, 6.884, 15.02], [0.972, 9.905, 17.73], [0.919, 6.084, 17.035], [5.38, 5.995, 19.453], [10.181, 10.125, 21.194], [3.824, 8.065, 21.244], [0.174, 8.399, 18.575], [8.474, 3.469, 16.273], [6.108, 0.332, 23.533], [7.497, 5.167, 19.482], [6.317, 8.639, 16.293], [6.277, 4.089, 16.199], [2.428, 3.856, 18.656], [2.529, 6.836, 15.815], [8.813, 6.081, 13.688], [1.65, 3.792, 12.227], [7.856, 4.588, 22.641], [7.699, 2.071, 14.705], [6.387, 1.214, 21.229], [9.551, 5.996, 19.509], [9.783, 1.537, 10.681], [6.618, 3.027, 23.124], [9.249, 6.321, 22.653], [3.774, 1.216, 21.28], [3.975, 6.303, 23.164], [5.843, 10.548, 15.787], [2.649, 1.411, 22.926], [10.451, 2.889, 19.652], [2.07, 3.618, 10.933], [1.866, 1.455, 17.094], [10.023, 0.769, 13.158], [7.379, 7.038, 14.846], [0.168, 5.777, 13.048], [3.66, 1.845, 18.429], [10.362, 2.586, 15.181], [5.793, 1.835, 16.736], [7.641, 3.021, 13.686], [0.168, 8.602, 14.929], [7.977, 3.497, 18.338], [9.434, 8.161, 14.478], [5.742, 6.449, 16.45], [2.53, 1.808, 14.229], [3.955, 3.236, 16.398], [0.136, 0.425, 19.265], [10.435, 5.3, 16.566], [5.332, 3.1, 16.39], [3.441, 9.534, 17.7], [9.38, 5.446, 15.747], [8.127, 4.203, 14.14]]}, "run_times": ["melt and quench of 2 cells with the learned potential PET-MAD, 64 runs (165 atoms): 2,127 to 4,550 s each on 4 vCPUs (AMD EPYC, Intel Xeon).", "r²SCAN relaxation, 126 runs (165 atoms): 375 to 9,217 s each on 16 vCPUs (AMD EPYC, Intel Xeon).", "HSE06 single point, 3 runs (165 atoms): 893 to 955 s each on 16 vCPUs (Intel Xeon).", "r²SCAN relaxation, with no result as it passed its time limit: 21,604 s on 16 vCPUs (Intel Xeon)."]}